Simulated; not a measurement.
{"formula": "K2NaAlF6", "space_group": "Fm-3m", "property": "band gap", "method": {"name": "HSE06, without phonons or spin–orbit coupling, but for the values that name the coupling", "program": "dft"}, "structure": {"cell": {"a": 8.084}, "sites": [["K", "8c", 0.25, 0.25, 0.25], ["Na", "4a", 0, 0, 0], ["Al", "4b", 0.5, 0.5, 0.5], ["F", "24e", 0.2758, 0, 0]], "relaxed_in": "r²SCAN", "starting_structure": "a measured one from the Crystallography Open Database"}, "values": {"band_gap_eV": 9.51, "gap_type": "direct", "valence_top_at": "Γ", "conduction_bottom_at": "Γ", "least_direct_gap_eV": 9.51, "band_gap_with_spin_orbit_eV": 9.5}, "ground_state": {"method": "r²SCAN", "program": "dft", "energy_above_hull_meV_per_atom": 0, "band_gap_eV": 8.19, "magnetic_order": "none"}, "notes_on_the_results": {"notes": ["The gap with spin–orbit coupling is HSE06's, less the 0.01 eV that the coupling takes from the gap in r²SCAN on this structure."], "on_the_method": {"known_error": "In our tests on 19 halides to which it gave over 6 eV, HSE06 was 2 eV narrower than the measured gap on average."}}, "run_times": {"this_property": ["HSE06 single point (10 atoms, 4×4×4 k-mesh): 7 s on 16 vCPUs (AMD EPYC).", "r²SCAN+SOC single point with band energies (10 atoms, 4×4×4 k-mesh, with a search for the band edges over many further k-points): 5 s on 16 vCPUs (AMD EPYC).", "Together these used 3.2 vCPU-minutes.", "Of these, the runs added for a study of the band edges with spin–orbit coupling (methods run: r²SCAN+SOC) used 80 vCPU-seconds.", "A calculation may also rest on runs that weren't added for it."]}}